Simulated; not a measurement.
{"reaction": "[GeCl(OH)₃] + Cl⁻ + H⁺ ⇌ [GeCl₂(OH)₂(H₂O)]", "what": "Exchange of hydroxide, oxide or water for Cl⁻, and a proton, to give Ge(IV) with 2 × chloride, at a net charge of 0", "ligand": {"name": "chloride", "as_a_neutral_molecule": "HCl", "SMILES_without_its_movable_protons,_and_with_its_donors_numbered": "[Cl-:1]"}, "about": "An equilibrium in water at 25 °C and infinite dilution, of the sort that decides what wet etches, cleans and polishes dissolve and keep in solution. A complex here has one central atom, and is given in its lowest form found, with whatever number of bound waters that has. Ions and ligands are crossed to fill series, so many of these species would really precipitate, polymerise or react further, or form too slowly to be seen, and none of that is considered.", "series": ["Exchange of hydroxide, oxide or water for Cl⁻, and a proton, to give M(IV) with 2 × chloride, at a net charge of 0", "Exchange of hydroxide, oxide or water for L, with a charge of −1, and a proton, to give Ge(IV) with 2 × L, at a net charge of 0", "Exchange of hydroxide, oxide or water for Cl⁻, and a proton, to give Ge(IV) with n × chloride, at a net charge of 0", "Exchange of hydroxide, oxide or water for Cl⁻, and a proton, to give Ge(IV) with 2 × chloride, at a net charge of q"], "method": {"solvent": "There are two models of the water, both inside a continuum. The fuller one gives each solute 12 explicit outer waters, beyond any that are bound to its centre. The other has no outer waters. The continuum has no hydrogen bonds, and hydrates small or highly charged ions too weakly, so without outer waters a reaction that neutralises charge is often too favourable by many powers of ten.", "structures": "The learned potential OrbMol-v2, with a cheap continuum and corrections from DFT, searched the number of bound waters, the donors, the protons' places, the shape and the conformation. The lowest forms were then relaxed in B3LYP-D4 by PySCF, in C-PCM water with SMD's radii, with def2-SVP on H to F, def2-TZVP on heavier atoms (less the main groups' f functions), and diffuse functions on N, chalcogens and halogens. They were ranked by their free energy in ωB97M-V, the main method, less 8 kJ/mol for each bound water, which is our estimate of its gain from outer waters. The lowest was given outer waters, as were any close second and any likely form with one or two more bound waters, which may last only among outer ones. The lowest of those was then taken, by that method and the potential's vibrations, or by DFT's own where those were in doubt. It's used in every method. The model with no outer waters uses the form from which that cluster was begun, which needn't be its own lowest. Except under its clusters, a species is described below as it is with no outer waters.", "outer_waters": "The learned potential searched about 250 arrangements of the outer waters on that form, and B3LYP-D4 relaxed the whole of the likeliest cluster in which the solute keeps its protons and ligands. Its vibrations are from one-sided differences of DFT's forces, less the potential's estimate of their anharmonic error. A solute X has the chemical potential of X(H₂O)₁₂, less that of (H₂O)₁₂ at a twelfth of the liquid's concentration. One minimum so stands for the liquid's many arrangements. Bound waters may come off as it relaxes, which leaves more than 12 outer ones, and those further ones are subtracted at water's own chemical potential. The solute's conformation isn't searched again among the waters, so it may keep an inner hydrogen bond that they would really open. A free ligand, or an ion with only water's ligands, usually has the mean of two or three independent searches. Any CCSD(T) value with outer waters is ωB97M-V's, plus what CCSD(T) changes in the reaction without them, in which each proton is for this counted as H₃O⁺ less H₂O. There is none if a species has another form among the waters.", "free_energies": "All methods share the terms for nuclear motion: a rigid rotor with B3LYP-D4's unscaled harmonic vibrations, from differences of its forces, with Grimme's free-rotor entropy for modes under about 100 cm⁻¹. Small imaginary wavenumbers, which waters' nearly free turns often give, count as real. The terms include the spin's multiplicity and the symmetry number, which for a complex and its clusters is that of its donors on the nearest ideal polyhedron, halved if it's chiral and its ligand isn't. A linear complex has the whole molecule's, if that is larger. Other forms, conformers and orbital degeneracy aren't counted. Solutes are at 1 mol/L, and water is the pure liquid.", "energies": "Final energies are single points by PySCF, in the def2-TZVPD basis with density fitting, in SMD's continuum of water at 25 °C, with SMD18's radii for Br and I and at least 2 Å for each metal. Elements past Kr have def2's scalar-relativistic core potentials, and there is no other relativity, no spin–orbit coupling and no counterpoise correction. The second continuum is C-PCM, with 1.2 times the van der Waals radii (1.32 Å for H, and at least 2.4 Å for metals) and no surface tensions. The values in a vacuum are on the same structures. There most ions with two or more negative charges don't bind their last electrons, which only the basis holds in. CCSD(T) is a composite estimate of its basis limit in a vacuum, with ωB97M-V's solvation energy added: Hartree–Fock in quadruple zeta, MP2's correlation extrapolated from triple and quadruple zeta (both by PySCF), and Psi4's DLPNO-CCSD(T) less its local MP2 in triple zeta, with its normal cut-offs, but for a tight one on pairs and looser ones on triples. The bases are jun-cc-pV(n+d)Z for H, B to F and Al to Cl, cc-pwCVnZ for the d block, and aug-cc-pwCVnZ less its highest diffuse shell for the heavier p block, with core potentials from Cu on. The d block's outer cores and the heavier p block's d shells are correlated, and other cores are frozen. On 14 small reactions of ours, the local approximation was 0.014 eV (0.6% of their mean size) from canonical CCSD(T) on average, and at most 0.04 eV (3%), and bound every complex a little too weakly.", "water": "With outer waters, a water molecule's chemical potential is the step from (H₂O)₁₂ to (H₂O)₁₃, by the means of about 16 searches of each. Without them, it's that of one molecule in the continuum, at 55.34 mol/L.", "protons": "With outer waters, the proton's chemical potential is calculated, as the step from (H₂O)₁₂ to H⁺(H₂O)₁₂. Without them it isn't calculated: its hydration free energy is −1112.5 kJ/mol, which Tissandier and colleagues derived from measurements (as given by Kelly, Cramer and Truhlar, J. Phys. Chem. B 111, 408).", "properties": "Charges, spins and Wiberg's bond orders are of ωB97M-V's orbitals in SMD, in intrinsic atomic orbitals that are built on the free atoms' Hartree–Fock orbitals. The frontier levels are that calculation's too, where the lowest empty one is often a diffuse state, and the dipole is about the centre of mass.", "tests": "Of 464 species that were searched again with twice the starts, 13 came out over 14 kJ/mol lower with outer waters, which is 2.5 powers of ten in a constant, and 13 as much higher. The largest fall was 25 kJ/mol. Of 925 searches of outer waters on ions that had several, 1 ended over 25 kJ/mol above their middle one, or the lower of two. Such a stray is left out, but wouldn't be noticed in a complex with a ligand, which nearly always has only one. In 189 reactions with no outer waters, ωB97M-V/def2-QZVPPD was 2.9 kJ/mol from the main method on average (4.2% of their free energies' mean size). In 189 reactions with no outer waters, ωB97M-V by Psi4 was 0.9 kJ/mol from the main method on average (1.3% of their free energies' mean size).", "runs": "The runs below include those on rival forms, whose warnings needn't apply to the forms that are used."}, "results": [{"model": "with 12 outer waters", "equation": "[GeCl(OH)₃] + Cl⁻ + H⁺ ⇌ [GeCl₂(OH)₂(H₂O)]", "known_error": "We found too few measured constants of this sort to check it. As a rough guide, this is the check of our binding constants. Against 553 binding constants that were measured, or follow from measured constants, ωB97M-V's values with 12 outer waters were 2.5 powers of ten off on average (50% of their mean size), with a mean error of +1.8.", "scatter": "Independent searches of one solute's outer waters scatter by about 6 kJ/mol, which here is a standard deviation of about 1.5 in the value.", "log₁₀ K of exchange": {"ωB97M-V": -3.2, "PBE0-D3(BJ)": -5.3, "r²SCAN-D4": -4.5, "CCSD(T)": -3.8}, "agreement": "The 4 methods agree in sign, and span 2.1, or 66% of ωB97M-V's value. They share the structures and the model of the water, whose errors aren't in that spread."}, {"model": "with no outer waters", "equation": "[GeCl(OH)₃] + Cl⁻ + H⁺ ⇌ [GeCl₂(OH)₂(H₂O)]", "known_error": "We found too few measured constants of this sort to check it. As a rough guide, this is the check of our binding constants. Against 553 binding constants that were measured, or follow from measured constants, ωB97M-V's values with no outer waters were 9.3 powers of ten off on average (185% of their mean size), with a mean error of +9.3.", "log₁₀ K of exchange": {"ωB97M-V": -1.3, "PBE0-D3(BJ)": 1.6, "r²SCAN-D4": 1.5, "LC-ωPBE-D3(BJ)": 0.8, "CCSD(T)": -0.2}, "agreement": "The 5 methods differ in sign, and span 2.9, or 223% of ωB97M-V's value. They share the structures and the model of the water, whose errors aren't in that spread.", "in_another_continuum": {"ωB97M-V in C-PCM": -4.6}}], "free_energy's_parts_kJ_per_mol": {"ωB97M-V energy in a vacuum": -1449.6, "ωB97M-V SMD solvation": 265.4, "the protons' cited hydration": 1112.5, "B3LYP-D4 nuclear motion, with spin and symmetry": 79.1, "total with no outer waters": 7.4, "ωB97M-V change to the model with outer waters": 11.0, "total with 12 outer waters": 18.4}, "species": [{"species": "[GeCl(OH)₃]", "spin": "singlet", "coordination_number": 4, "shape": "tetrahedral", "bonds_to_the_centre": [{"donor": "Cl", "B3LYP-D4_lengths_Å": [2.153], "ωB97M-V_bond_orders": [0.87]}, {"donor": "OH", "B3LYP-D4_lengths_Å": [1.77, 1.771, 1.774], "ωB97M-V_bond_orders": [0.79, 0.78, 0.78]}], "ωB97M-V_charges_e": {"Ge": 1.64, "Cl": -0.33, "OH, on average": -0.44}, "most_positive_proton": {"on": "O", "ωB97M-V_charge_e": 0.426, "B3LYP-D4_bond_length_Å": 0.973}, "ωB97M-V_levels_eV": {"highest filled": -11.66, "lowest empty": 0.359}, "ωB97M-V_dipole_D": 5.13, "ωB97M-V_SMD_solvation_energy_kJ_per_mol": -66.9, "CCSD_T1_diagnostic": 0.0125, "B3LYP-D4_zero_point_energy_kJ_per_mol": 107.8, "symmetry_number": 3, "searched": {"relaxations by the learned potential": 264, "constitutions ranked by DFT": 6, "forms that DFT began to relax": 8}, "other_forms": [{"form": "[GeCl(OH)₃(H₂O)]", "spin": "singlet", "shape": "trigonal bipyramidal", "donors": {"Cl": 1, "OH": 3, "H₂O": 1}, "free_energy_above_it_with_no_outer_waters_kJ_per_mol": {"ωB97M-V": 14.0, "PBE0-D3(BJ)": 17.4, "r²SCAN-D4": 10.5, "LC-ωPBE-D3(BJ)": 20.3}}], "forms_compared_with_outer_waters": {"about": "Each is from its own search, and as DFT left it. Their free energies are by ωB97M-V and the learned potential's vibrations, and are unsure by about 10 kJ/mol. ", "forms": [{"form": "[GeCl(OH)₃]", "spin": "singlet", "shape": "tetrahedral", "donors": {"Cl": 1, "OH": 3}, "free_energy_kJ_per_mol": 0}, {"form": "[GeCl(OH)₃(H₂O)]", "spin": "singlet", "shape": "trigonal bipyramidal", "donors": {"Cl": 1, "OH": 3, "H₂O": 1}, "free_energy_kJ_per_mol": 13}]}, "its_clusters_with_outer_waters": [{"hydrogen_bonds_given_to_the_outer_waters": 3, "hydrogen_bonds_taken_from_them": 3, "ωB97M-V_charge_on_them_e": 0.14, "B3LYP-D4_bonds_to_the_centre_Å": {"Cl": [2.161], "OH": [1.756, 1.775, 1.775]}, "ωB97M-V_chemical_potential_less_that_with_no_outer_waters_kJ_per_mol": 8.0}]}, {"species": "Cl⁻", "spin": "singlet", "ωB97M-V_most_negative_donor's_charge_e": -1.0, "ωB97M-V_levels_eV": {"highest filled": -8.9, "lowest empty": 2.17}, "ωB97M-V_dipole_D": 0.0, "ωB97M-V_SMD_solvation_energy_kJ_per_mol": -269.7, "CCSD_T1_diagnostic": 0.0066, "B3LYP-D4_zero_point_energy_kJ_per_mol": 0.0, "symmetry_number": 1, "its_clusters_with_outer_waters": [{"hydrogen_bonds_given_to_the_outer_waters": 0, "hydrogen_bonds_taken_from_them": 4, "ωB97M-V_charge_on_them_e": -0.25, "ωB97M-V_chemical_potential_less_that_with_no_outer_waters_kJ_per_mol": -32.2}, {"hydrogen_bonds_given_to_the_outer_waters": 0, "hydrogen_bonds_taken_from_them": 4, "ωB97M-V_charge_on_them_e": -0.27, "ωB97M-V_chemical_potential_less_that_with_no_outer_waters_kJ_per_mol": -30.5}, {"hydrogen_bonds_given_to_the_outer_waters": 0, "hydrogen_bonds_taken_from_them": 4, "ωB97M-V_charge_on_them_e": -0.26, "ωB97M-V_chemical_potential_less_that_with_no_outer_waters_kJ_per_mol": -31.9}]}, {"species": "[GeCl₂(OH)₂(H₂O)]", "spin": "singlet", "coordination_number": 5, "shape": "trigonal bipyramidal", "opposite_each_other": ["Cl and H₂O"], "bonds_to_the_centre": [{"donor": "Cl", "B3LYP-D4_lengths_Å": [2.181, 2.268], "ωB97M-V_bond_orders": [0.83, 0.71]}, {"donor": "OH", "B3LYP-D4_lengths_Å": [1.783, 1.784], "ωB97M-V_bond_orders": [0.77, 0.77]}, {"donor": "H₂O", "B3LYP-D4_lengths_Å": [2.149], "ωB97M-V_bond_orders": [0.3]}], "ωB97M-V_charges_e": {"Ge": 1.44, "Cl, on average": -0.39, "H₂O": 0.21, "OH, on average": -0.44}, "most_positive_proton": {"on": "O", "ωB97M-V_charge_e": 0.445, "B3LYP-D4_bond_length_Å": 0.974}, "ωB97M-V_levels_eV": {"highest filled": -10.88, "lowest empty": 0.253}, "ωB97M-V_dipole_D": 5.44, "ωB97M-V_SMD_solvation_energy_kJ_per_mol": -71.3, "CCSD_T1_diagnostic": 0.0116, "B3LYP-D4_zero_point_energy_kJ_per_mol": 145.5, "symmetry_number": 1, "searched": {"relaxations by the learned potential": 264, "constitutions ranked by DFT": 10, "forms that DFT began to relax": 7}, "other_forms": [{"form": "[GeCl₂(OH)₂]", "spin": "singlet", "shape": "tetrahedral", "donors": {"Cl": 2, "OH": 2}, "free_energy_above_it_with_no_outer_waters_kJ_per_mol": {"ωB97M-V": -18.0, "PBE0-D3(BJ)": -21.6, "r²SCAN-D4": -14.7, "LC-ωPBE-D3(BJ)": -24.4}}], "B3LYP-D4_harmonic_wavenumbers_cm⁻¹": "112 118 146 182 193 204 228 271 296 303 325 337 388 568 656 699 724 956 978 1601 3718 3762 3771 3789", "B3LYP-D4_atoms_Å": "Ge 0.000 0.000 0.000; Cl 1.673 0.857 -1.270; Cl -1.624 0.346 -1.415; O -1.527 -0.769 1.302; O 0.620 -1.670 0.094; O 0.153 1.133 1.368; H 0.851 1.787 1.198; H -1.210 -0.889 2.215; H 1.414 -1.773 -0.459; H -1.894 -1.631 1.038", "forms_compared_with_outer_waters": {"about": "Each is from its own search, and as DFT left it. Their free energies are by ωB97M-V and the learned potential's vibrations, and are unsure by about 10 kJ/mol. ", "forms": [{"form": "[GeCl₂(OH)₂(H₂O)]", "spin": "singlet", "shape": "trigonal bipyramidal", "donors": {"Cl": 2, "H₂O": 1, "OH": 2}, "free_energy_kJ_per_mol": 0}, {"form": "[GeCl₂(OH)₂]", "spin": "singlet", "shape": "tetrahedral", "donors": {"Cl": 2, "OH": 2}, "free_energy_kJ_per_mol": 5}]}, "its_clusters_with_outer_waters": [{"hydrogen_bonds_given_to_the_outer_waters": 4, "hydrogen_bonds_taken_from_them": 3, "ωB97M-V_charge_on_them_e": 0.18, "B3LYP-D4_bonds_to_the_centre_Å": {"Cl": [2.206, 2.307], "OH": [1.782, 1.794], "H₂O": [2.0]}, "ωB97M-V_chemical_potential_less_that_with_no_outer_waters_kJ_per_mol": -5.5}], "the_first_cluster's_B3LYP-D4_atoms_Å": "Ge 0.000 0.000 0.000; Cl 1.629 1.242 -1.060; Cl -1.383 0.143 -1.713; O -1.462 -1.003 0.925; O 1.002 -1.485 0.106; O -0.138 1.107 1.389; H 0.431 1.923 1.369; H -1.259 -1.330 1.865; H 1.948 -1.403 -0.204; H -1.858 -1.784 0.434; O -1.002 -1.985 3.290; H -1.100 -1.352 4.046; H -0.058 -2.258 3.235; O 3.611 -1.699 -0.490; H 3.727 -2.282 -1.256; H 3.876 -2.244 0.293; O 1.460 -2.904 2.455; H 1.284 -2.354 1.656; H 1.079 -3.785 2.212; O 4.139 -3.060 1.839; H 4.387 -3.991 1.726; H 3.200 -3.079 2.150; O -1.393 -0.098 5.208; H -1.678 0.605 4.573; H -2.172 -0.275 5.758; O -2.310 -4.280 2.368; H -2.532 -3.961 1.468; H -1.951 -3.482 2.814; O 0.219 -5.211 1.578; H 0.218 -4.898 0.648; H -0.687 -4.992 1.898; O -0.713 4.179 3.652; H -0.385 4.214 4.564; H -1.233 3.341 3.598; O 1.119 3.466 1.726; H 0.550 3.780 2.471; H 2.010 3.389 2.098; O -2.433 -3.175 -0.237; H -3.083 -3.081 -0.949; H -1.603 -3.522 -0.652; O -1.963 1.747 3.263; H -1.380 1.438 2.521; H -2.864 1.754 2.906; O 0.089 -3.868 -0.897; H 0.464 -2.995 -0.623; H 0.444 -4.052 -1.779"}], "run_times": ["a search by a learned potential (OrbMol-v2, with a cheap continuum), with single points by B3LYP-D4 in C-PCM water in PySCF, 3 runs (3 to 14 atoms): 18 to 64 s each on 8 vCPUs (AMD EPYC).", "relaxation of the likeliest forms by B3LYP-D4 in C-PCM water, in PySCF, 2 runs (3 to 8 atoms): 17 to 167 s each on 4 vCPUs (AMD EPYC).", "a search by a learned potential (OrbMol-v2, with a cheap continuum), with single points and forces by B3LYP-D4 in C-PCM water in PySCF, 2 runs (13 to 14 atoms): 74 to 117 s each on 8 vCPUs (AMD EPYC, Intel Xeon).", "relaxation of the likeliest forms by B3LYP-D4 in C-PCM water, in PySCF, 3 runs (11 to 13 atoms): 67 to 244 s each on 8 vCPUs (AMD EPYC, Intel Xeon).", "vibrations by B3LYP-D4 in C-PCM water, in PySCF, 5 runs (3 to 11 atoms): 5 to 241 s each on 4 vCPUs (AMD EPYC, Intel Xeon).", "def2-TZVPD single points in PySCF, in four functionals in SMD water, and in ωB97M-V also in C-PCM and a vacuum, 12 runs (1 to 13 atoms): 9 to 456 s each on 4 vCPUs (AMD EPYC, Intel Xeon).", "a search for forms with more bound waters by a learned potential (OrbMol-v2, with a cheap continuum), with single points by B3LYP-D4 in C-PCM water in PySCF, 2 runs (13 to 14 atoms): 31 to 32 s each on 8 vCPUs (AMD EPYC, Intel Xeon).", "a search of outer waters by a learned potential (OrbMol-v2, with a cheap continuum), 7 runs (37 to 47 atoms): 345 to 852 s each on 32 vCPUs (AMD EPYC, Intel Xeon).", "relaxation with outer waters by B3LYP-D4 in C-PCM water, in PySCF, 7 runs (37 to 47 atoms): 310 to 826 s each on 16 vCPUs (AMD EPYC, Intel Xeon).", "def2-TZVPD single points in PySCF, in three functionals in SMD water, 4 runs (43 to 47 atoms): 576 to 862 s each on 16 vCPUs (AMD EPYC).", "vibrations with outer waters by B3LYP-D4 in C-PCM water, in PySCF, 6 runs (37 to 46 atoms): 642 to 2,032 s each on 32 vCPUs (AMD EPYC).", "single point by B3LYP-D4 in C-PCM water, in PySCF (1 atoms): 11 s on 4 vCPUs (AMD EPYC).", "def2-TZVPD single points in PySCF, in three functionals in SMD water, 3 runs (37 atoms): 535 to 639 s each on 8 vCPUs (AMD EPYC, Intel Xeon)."]}